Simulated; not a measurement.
{"formula": "HC(NH2)2SnI3", "space_group": "Amm2", "property": "relaxed structure and formation energy", "method": {"name": "r²SCAN", "program": "dft", "known_error": "On compounds other than oxides and halides in our tests, it missed measured formation enthalpies by 0.06 eV per atom and volumes by 1.6% on average. Its competing phases and elements may have used any of our builds. Put on one zero, their energies agreed within 0.13 meV per atom in nine of ten, but about one magnetic run in fifty ended in another state."}, "notes": ["The values with spin–orbit coupling rest on a further run, with no atom moved. All the others leave it out.", "The hull is built from a list of measured and predicted phases of these elements, in the same method. Most of those were relaxed by a learned potential and then loosely by DFT, which in a few left the potential's cell as it was.", "The formation energy leaves out zero-point energy, which matters with so much hydrogen, and in our tests those of compounds rich in N–H bonds lay 0.06 to 0.19 eV per atom below their measured enthalpies.", "An organic compound can lie far above the hull and still keep, since its bonds change only over high barriers.", "A label such as H1 counts that element's sites, in the structure's order.", "Our list of phases has no other structure of this formula, so none was compared.", "With spin–orbit coupling a gap in r²SCAN is usually too narrow, so it needn't be nearer the real one than the gap without."], "values": {"formation_energy_eV_per_atom": -0.36, "energy_above_hull_meV_per_atom": 58, "cohesive_energy_eV_per_atom": 3.35, "band_gap_eV": 0.82, "gap_is_direct": true, "least_direct_gap_eV": 0.82, "density_g_per_cm3": 3.51, "volume_Å3_per_atom": 21.46, "magnetic_order": "none", "formation_energy_with_spin_orbit_eV_per_atom": -0.353, "band_gap_with_spin_orbit_eV": 0.55, "least_direct_gap_with_spin_orbit_eV": 0.55, "dimensions_of_bonding": 3, "is_polar": true, "nearest_neighbours_Å": {"N–H": 1.01, "C–H": 1.09, "Sn–I": 3.02}, "neighbours": {"Sn": "6 I (2 at 3.02, 2 at 3.24 and 2 at 3.31 Å) [SnI₆ octahedron, angles 79 to 95°]", "C": "1 H at 1.09 Å and 2 N at 1.30 Å (N–C–N 124°)", "N": "2 H at 1.01 Å (119° apart) and 1 C at 1.30 Å", "H1": "1 C at 1.09 Å", "H2 and H3": "1 N at 1.01 Å, facing 2 I at 3.08 to 3.22 Å (N–H···I 114 to 132°)", "I1 and I2": "2 Sn at 3.02 to 3.31 Å (172 to 175° apart)"}, "lowest_mixture_of_other_formulas": [{"formula": "NH4I", "space_group": "P4/nmm", "share_of_atoms": 0.625, "formation_energy_eV_per_atom": -0.481, "structure_is_from": "the Materials Project"}, {"formula": "SnI2", "space_group": "P6_3mc", "share_of_atoms": 0.219, "formation_energy_eV_per_atom": -0.533, "structure_is_by_analogy": true}, {"formula": "C", "share_of_atoms": 0.083}, {"formula": "N2", "space_group": "Pa-3", "share_of_atoms": 0.062, "formation_energy_eV_per_atom": -0.016, "structure_is_from": "the Materials Project"}, {"formula": "Sn", "share_of_atoms": 0.01}], "energy_above_that_mixture_meV_per_atom": 58}, "measured": ["The measured band gap is 1.41 eV, at an unstated temperature, taken here to be of the form with space group Amm2 (quoted by Hoefler et al., Monatshefte für Chemie, 2017).", "The measured electronic permittivity is 8 ± 0.9, by infrared reflectance, on films (Lim et al., ACS Energy Letters, 2025).", "The measured ionisation energy is 5.34 eV, the edge found by fitting a calculated density of states, by ultraviolet photoemission, on a film (Tao et al., arXiv:1902.06646, 2019).", "A measured gap includes the effects of vibrations and of spin–orbit coupling, which usually narrow it, and an optical one is lower again by the exciton's binding. Where the gap is indirect, a value that isn't said to be direct or indirect may be the lowest direct gap.", "Measured: volume 21.13 Å³/atom (340 K, diffraction)."], "structure": {"cell": {"a": 6.483, "b": 8.69, "c": 9.141}, "sites": [["Sn", "2a", 0, 0, 0], ["C", "2b", 0.5, 0, 0.475], ["N", "4c", 0.3226, 0, 0.5421], ["H", "2b", 0.5, 0, 0.3562], ["H", "4c", 0.1925, 0, 0.4817], ["H", "4c", 0.3104, 0, 0.6525], ["I", "2b", 0.5, 0, -0.015], ["I", "4d", 0, 0.2431, 0.2781]], "relaxed_in": "r²SCAN", "before_relaxation": {"source": "a calculated one from the Materials Project", "space_group": "Amm2", "cell": {"a": 6.555, "b": 8.731, "c": 9.135}, "sites": [["Sn", "2a", 0, 0, 0], ["C", "2b", 0.5, 0, 0.4688], ["N", "4c", 0.3232, 0, 0.5355], ["H", "2b", 0.5, 0, 0.3492], ["H", "4c", 0.194, 0, 0.4741], ["H", "4c", 0.3077, 0, 0.647], ["I", "2b", 0.5, 0, 0.0034], ["I", "4d", 0, 0.2489, 0.2619]]}}, "notes_on_the_results": {"notes": ["DFT took every step of the relaxation. Its relaxation looked for no distortion of lower symmetry, except any that an order of spins or orbitals brings. A separate calculation of its harmonic phonons, in the same method, gave an imaginary mode. That may mean that the crystal would distort at 0 K. These values are for the structure as given.", "Through its 6 I, Sn shares corners with 6 Sn (Sn–I–Sn 172 to 175°). That count leaves out C and N.", "The formation energy is relative to grey Sn, graphite, N₂ molecules, H₂ molecules and solid I₂.", "The relaxed crystal is itself among the listed phases, one from the Materials Project, and the Materials Project or the COD lists a sample in its space group.", "No moments survive from a start with parallel spins.", "The band gap is direct, at the zone-boundary point k = (0.5, 0, 1). Here k is in the reciprocal axes of the conventional cell.", "At its size, the gap in r²SCAN is typically 20 to 40% too narrow, by our tests, and can be under half the real one."]}, "run_times": {"relaxation_and_ground_state": ["r²SCAN single point, 3 runs (12 atoms): from 10 s (48 k-points) to 15 s (36 k-points, spin-polarised) on 4 vCPUs (AMD EPYC), summing to 39 s.", "r²SCAN relaxation, 5 runs (12 atoms): from 10 s (36 k-points, 2 steps) to 32 s (36 k-points, 9 steps) on 4 vCPUs (AMD EPYC), summing to 98 s.", "r²SCAN relaxation, 2 runs (12 atoms, 144 k-points, 5 steps): 11 to 13 s each on 16 vCPUs (AMD EPYC).", "r²SCAN single point with band energies (12 atoms, 96 k-points, bands at 96 k-points): 14 s on 16 vCPUs (AMD EPYC).", "r²SCAN single point with band energies (12 atoms, 96 k-points, bands at 23 k-points): 18 s on 4 vCPUs (AMD EPYC).", "r²SCAN+SOC single point with band energies, 2 runs (12 atoms, 48 k-points): 11 s (bands at 9 k-points) and 24 s (with a search for the band edges over many further k-points) on 16 vCPUs (AMD EPYC).", "Together these used 30 vCPU-minutes."]}}